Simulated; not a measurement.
{"formula": "Y8Te", "space_group": "P-62m", "property": "electric field gradients and quadrupole couplings", "method": {"name": "r²SCAN", "program": "dft", "known_error": "These runs use the DFT code's usual PAW data, as the ground state did."}, "notes": ["The gradients are for atoms at rest. Vzz is the tensor's principal value of largest size. A site's number counts its element's sites in the structure's order.", "Spin–orbit coupling is left out, which can move the gradients at and beside Te. In our tests it moved some heavy elements' by next to nothing, and Bi's in Bi₂Se₃ by over half.", "The gradients are those of the magnetic state, whose order, uneven filling of the orbitals or slight distortion can give a site a gradient or an asymmetry that the structure's symmetry forbids. Where it makes a site's atoms differ, the largest is given."], "caution": "Some of these results are doubtful; see the notes after them.", "structure": {"cell": {"a": 9.306, "c": 3.854}, "sites": [["Y", "2c", "1/3", "2/3", 0], ["Y", "3f", 0.2682, 0, 0], ["Y", "3g", 0.6104, 0, 0.5], ["Te", "1b", 0, 0, 0.5]], "relaxed_in": "r²SCAN", "starting_structure": "a calculated one from the Open Quantum Materials Database"}, "values": {"sites": {"Y1": {"Vzz_1e21_V_per_m2": -3.33, "asymmetry": 0.0}, "Y2": {"Vzz_1e21_V_per_m2": 0.43, "asymmetry": 0.95}, "Y3": {"Vzz_1e21_V_per_m2": -6.68, "asymmetry": 0.4}, "Te": {"Vzz_1e21_V_per_m2": -15.6, "asymmetry": 0.0, "Vzz_axis": "along c"}}}, "ground_state": {"method": "r²SCAN", "program": "dft", "energy_above_hull_meV_per_atom": 16, "magnetic_order": "antiferromagnetic"}, "notes_on_the_results": {"notes": ["At Y1, Y2 and Y3, a coarser mesh of k-points may change the gradient by up to a quarter, or by 0.04 × 10²¹ V/m² where it is small.", "Where the asymmetry is near 1, Vzz's sign and axis say little.", "The remaining notes are on the crystal's structure and ground state.", "DFT often gives a metal weak moments that the real one lacks, so this one's may not be real."]}, "run_times": {"this_property": ["r²SCAN single point with electric field gradients (9 atoms, 1,701 k-points, spin-polarised): 5.6 min on 16 vCPUs (Intel Xeon).", "r²SCAN single point with electric field gradients on a coarser k-mesh as a check (9 atoms, 833 k-points, spin-polarised): 7.9 min on 4 vCPUs (Intel Xeon).", "Together these used 2.0 vCPU-hours."]}}